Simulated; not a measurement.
{"formula": "MnCo3Ga2", "space_group": "P-3m1", "property": "surface energy and work function", "of": {"face": "(0 0 0 1)", "terminations": ["half a plane of Co, with Ga at 0.79 Å and Co at 1.58 Å beneath it as cut", "half a plane of Co, with Ga at 0.95 Å beneath it as cut"]}, "method": {"name": "r²SCAN on a slab", "program": "dft", "known_error": "In our r²SCAN tests on four faces of Fe and Ni, work functions were 0.25 to 1.0 eV too low, and Fe's mean surface energy matched measurement; other magnets' are untested."}, "notes": ["The surface stress is rough: in our test on one face of a metal, it went from 0.8 to 1.9 N/m with the mesh and the thickness.", "The moments are sizes, for each element's outermost atoms, however deep those lie. Each is within a sphere whose radius is about 0.4 of its atom's shortest bond, so a change in that bond at the face changes the value by that alone.", "The cut leaves half of one plane on each side, and a face that ends in a whole plane can have very different values.", "The cut breaks 39.1 Co–Ga (2.43 to 2.53 Å), 21.3 Co–Co (2.81 to 2.85 Å) and 3.6 Mn–Co (2.52 Å) bonds per nm², for the two new faces together.", "The slab's two sides differ, so its energy and stress are their means, and any pair of numbers is in the order of the terminations.", "The slab is bare and stoichiometric. A learned potential (PET-OMat) chose its cut and starting positions, from which r²SCAN relaxed it, with its middle held. A reconstruction may have been missed, and no other thickness was tried.", "The remaining notes are on the crystal's structure and ground state.", "r²SCAN can give a metal moments that are too large, or that the real one lacks, and can choose the wrong order."], "caution": "Some of these results are doubtful; see the notes after them.", "structure": {"cell": {"a": 4.032, "c": 9.896}, "sites": [["Mn", "2d", "1/3", "2/3", 0.1651], ["Co", "2c", 0, 0, 0.2544], ["Co", "2d", "1/3", "2/3", 0.4201], ["Co", "2d", "1/3", "2/3", 0.9176], ["Ga", "1a", 0, 0, 0], ["Ga", "1b", 0, 0, 0.5], ["Ga", "2d", "1/3", "2/3", 0.6754]], "relaxed_in": "r²SCAN", "starting_structure": "a guess, made by putting other elements into another crystal's structure, and relaxing or resizing it with learned potentials", "slab": {"atoms": 48, "thickness_A": 19.8, "surface_cell": {"a": 4.03, "b": 6.98, "gamma": 90.0}}}, "values": {"mean_surface_energy_J_per_m2": 1.81, "work_function_eV": [4.57, 4.38], "mean_tensile_surface_stress_averaged_over_directions_N_per_m": 2.2, "outer_atoms_move_out_from_slab_middle_A": [{"Co": -0.23}, {"Co": -0.27}], "moment_within_spheres_of_topmost_atoms_μB": [{"Co": 1.87, "Mn": 3.12}, {"Co": 1.87, "Mn": 3.12}], "their_moment_within_spheres_in_the_crystal_μB": [{"Co": 0.67, "Mn": 3.15}, {"Co": 0.67, "Mn": 3.15}]}, "ground_state": {"method": "r²SCAN", "program": "dft", "energy_above_hull_meV_per_atom": 0, "magnetic_order": "antiferromagnetic"}, "notes_on_the_results": {"notes": ["Those differ slightly, which adds to the error of any difference between the runs, and can by itself fail a check.", "The slab was started in the crystal's magnetic order, and no other was tried, but the spins of some Co atoms near a face turned over.", "Another cut of this face gives 1.88 J/m², as the mean of its two sides.", "Another cut of this face gives 2.0 J/m²."]}, "run_times": {"this_property": ["The learned potential PET-OMat, first guess at the structure, which DFT may not use (24 atoms): 12 s on 4 vCPUs (AMD EPYC).", "The learned potential PET-OMat, screening and relaxations of candidate slabs, 3 runs (at most 96 atoms): from 34 s (1 face) to 1.9 min (6 faces) on 16 vCPUs, summing to 4.2 min.", "r²SCAN relaxation in a fixed cell, 4 runs (spin-polarised, cell with vacuum): from 33 s (24 atoms, 81 k-points, 5 steps) to 20 min (96 atoms, 18 k-points, 7 steps) on 16 vCPUs (AMD EPYC), summing to 33 min.", "r²SCAN single point, 9 runs (spin-polarised): from 1.9 min (24 atoms, 196 k-points, cell with vacuum) to 23 min (96 atoms, 42 k-points, cell with vacuum) on 16 vCPUs, summing to 52 min.", "r²SCAN relaxation in a fixed cell (48 atoms, 54 k-points, spin-polarised, cell with vacuum, 6 steps): 77 min on 16 vCPUs (AMD EPYC).", "Together these used 44 vCPU-hours.", "These runs were for 5 cuts of its faces together."]}}